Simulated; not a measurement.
{"formula": "ScBi", "space_group": "P6_3/mmc", "property": "optical response and colour of a metal", "method": {"name": "r²SCAN+rVV10", "program": "dft", "known_error": "In our tests on 21 metals, its reflectance near 633 nm missed the measured one by 4 percentage points in the median, but by 19 to 28 in copper, TiN and AuAl₂, and in an earlier test by 38 in VN."}, "notes": ["The spectrum is that of independent particles, without local fields or spin–orbit coupling. The free electrons' damping isn't calculated, but taken as 0.1 eV. The transitions between bands are smeared by 0.1 eV, and their lifetimes, which would smooth peaks and dips, are left out.", "A reflectance is a flat surface's at normal incidence, and the colour is that of its mirror reflection in daylight. They and ε are means over polarisations. The film is free-standing and has that mean ε, and the sunlight is AM1.5G. The sphere is far smaller than the wavelength, and a value for a range is a mean over photon energy.", "The lowest plasmon is taken as the first energy at which ε₁ rises through zero with an ε₂ under 2, or under 5 if that zero is sharp. The strongest peak of energy loss can lie far higher. Over 8 eV ε₁ often grazes zero, so the plasmon can be many eV wide, and another zero could have counted. Its energy hasn't been tested against measurement."], "structure": {"cell": {"a": 4.232, "c": 7.036}, "sites": [["Sc", "2a", 0, 0, 0], ["Bi", "2c", "1/3", "2/3", 0.25]], "relaxed_in": "r²SCAN+rVV10", "starting_structure": "a calculated one from the Alexandria database"}, "values": {"unscreened_plasma_energy_of_free_electrons_eV": 2.27, "least_unscreened_plasma_energy_over_polarisations_eV": 2.11, "polarisation_of_plasmon_and_onset": "none, as they are those of the mean ε", "lowest_plasmon_eV": 15.45, "interband_onset_eV": null, "reflectance_percent": {"450 nm": 46, "550 nm": 45, "633 nm": 45, "650 nm": 45}, "permittivity_at_633_nm": {"ε1": 10, "ε2": 16}, "interband_ε2": {"0.5 eV": 13, "0.75 eV": 15, "1 eV": 14, "1.25 eV": 15, "1.5 eV": 15, "2 eV": 16, "3 eV": 13, "5 eV": 9.8}, "colour_CIELAB": {"L*": 73, "a*": -1, "b*": -1, "C*": 1}, "sunlight_absorbed_by_an_opaque_piece_percent": 55, "daylight_through_a_10_nm_film_percent": 26, "width_of_hyperbolic_range_eV": 0.0, "absorption_of_a_small_sphere_in_water_um2_per_um3": {"400 to 700 nm": 13, "700 to 1350 nm": 4.4}, "mean_interband_ε2_from_800_to_2500_nm": 14}, "ground_state": {"method": "r²SCAN+rVV10", "program": "dft", "energy_above_hull_meV_per_atom": 0, "magnetic_order": "none"}, "notes_on_the_results": {"notes": ["The free electrons' plasma energy is 2.27 eV (2.3 across c and 2.1 along c). The mean ε₁ first rises through zero at 0.43 eV, but with an ε₂ of 19 that is too damped to count as a plasmon. The lowest zero that is sharp, or has little loss, is the plasmon at 15.45 eV.", "Up to 8 eV, the mean ε₂ of the transitions between bands has a local peak of 19 at 2.5 eV. It is already over 1 at 0.3 eV, the lowest energy that is looked at, so no onset is given. A clear window, in which it stays under 1 just above the plasmon, is looked for only where the plasmon lies under 5 eV.", "The absorption of a small sphere of it in water has no strong, clear peak between 0.5 and 5 eV, but rises to 51 μm² per μm³ by 5 eV. The sphere's plasmon needs ε₁ near −3.5 and a small ε₂.", "From 2.73 eV to 3.32 eV, ε₁ is negative for one polarisation and positive for another, and that is the widest of several such stretches. But to count as hyperbolic it has to be larger in size than ε₂ in both, and no such range is 0.05 eV wide. Within that stretch it comes nearest at 2.96 eV, where ε is 3.4 + 12i across c and −3.2 + 17i along c."]}, "run_times": {"this_property": ["r²SCAN+rVV10 single point with independent-particle optics (4 atoms, 600 k-points, 68 bands, k·p interpolation between the k-points): 27 s on 4 vCPUs (AMD EPYC)."]}}